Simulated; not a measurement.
{"formula": "Ba2Au3Ga5", "space_group": "Ibam", "property": "Mössbauer parameters", "of": {"nucleus": "197Au"}, "method": {"name": "r²SCAN", "program": "dft", "known_error": "Those of linear gold(I) were 11 to 38% too small, and those of square-planar gold(III) up to 1.9 mm/s off, most of all where the measured one is near zero."}, "notes": ["Spin–orbit coupling is left out, which can move the gradients at and beside Au. In our tests it moved some heavy elements' by next to nothing, and Bi's in Bi₂Se₃ by over half.", "Where the asymmetry is near 1, the signs and Vzz's axis say little.", "The line was fitted to shifts from −1.47 to +2.45 mm/s, so one outside that range may be further off."], "caution": "Some of these results are doubtful; see the notes after them.", "structure": {"cell": {"a": 10.828, "b": 12.939, "c": 6.459}, "sites": [["Ba", "8j", 0.2461, 0.3746, 0], ["Au", "4a", 0, 0, 0.25], ["Au", "8j", 0.1215, 0.6269, 0], ["Ga", "4b", 0.5, 0, 0.25], ["Ga", "8g", 0, 0.2448, 0.25], ["Ga", "8j", 0.1309, 0.1243, 0]], "relaxed_in": "r²SCAN", "starting_structure": "a calculated one from the Open Quantum Materials Database"}, "values": {"sites": {"Au1": {"isomer_shift_mm_per_s": null, "quadrupole_splitting_mm_per_s": 0.61, "Vzz_1e21_V_per_m2": 5.58, "asymmetry": 0.47, "Vzz_axis": "along a"}, "Au2": {"isomer_shift_mm_per_s": null, "quadrupole_splitting_mm_per_s": -0.49, "Vzz_1e21_V_per_m2": -4.09, "asymmetry": 0.89, "Vzz_axis": "at 86° to its shortest bond (to Ga)"}}}, "ground_state": {"method": "r²SCAN", "program": "dft", "energy_above_hull_meV_per_atom": 7, "magnetic_order": "none"}, "notes_on_the_results": {"notes": ["The parameters are for atoms at rest. Velocities are for the γ ray of 77.3 keV. The splitting has the sign of eQVzz, for the ground level's tabulated quadrupole moment Q of +547 mb (Stone, IAEA, INDC(NDS)-0833, 2021). A site's number counts its element's sites in the structure's order.", "At Au1 the isomer shift comes out as +3.28 mm/s.", "At Au2 the isomer shift comes out as +4.50 mm/s.", "At Au2, a coarser mesh of k-points changes the quadrupole splitting by 0.05 mm/s.", "By Löwdin's projections in the DFT code, Au1's d orbitals hold 9.61 electrons, and dxy + dx²−y² − (dxz + dyz)/2 − dz² is 0.00, with z along the axis of Vzz; Au2's d orbitals hold 9.56 electrons, and dxy + dx²−y² − (dxz + dyz)/2 − dz² is −0.01, with z along the axis of Vzz. These counts move charge from anions to cations, so they compare only between sites with like neighbours, and to about 0.03 electron. A positive imbalance makes Vzz more positive, but uneven p orbitals, which aren't counted, often outweigh it.", "The isomer shift is against a source in Pt, from the density at the nucleus by a straight line that is fitted to the measured shifts of 12 sites. It misses those by nearly a fifth of their range, so the shift isn't given as a value."]}, "run_times": {"this_property": ["r²SCAN single point with electric field gradients (20 atoms, 500 k-points): 28 s on 16 vCPUs (Intel Xeon).", "r²SCAN single point with electric field gradients on a coarser k-mesh as a check (20 atoms, 256 k-points): 70 s on 4 vCPUs (Intel Xeon).", "r²SCAN single point (20 atoms, 256 k-points): 39 s on 16 vCPUs (AMD EPYC).", "Together these used 23 vCPU-minutes."]}}